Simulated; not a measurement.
{"formula": "BaTbAgS3", "space_group": "C2/m", "property": "large polarons", "method": {"name": "r²SCAN+rVV10, by Fröhlich's model and Feynman's solution of it, from the band masses, the Born charges and the vibrations at Γ, with the response to a field in r²SCAN", "program": "our DFT code", "known_error": "In our tests on six simple semiconductors and halides, the electrons' coupling lay within 20% of the value that follows from measurements in five (listed by Devreese, arXiv:cond-mat/0004497) and was half of it in CuCl (whose measured phonon we took from memory), and holes, edges of d or f bands and compounds of Pb, Bi or Po weren't tested; none of those tests used our PAW files with 4f in the core."}, "notes": ["With 4f held in the core, the band edges are those of the other electrons, and the real crystal may have a 4f level between them.", "Masses are in electron masses, at the polar phonons' energy from each band edge, and α is the Fröhlich coupling. The model leaves out short-range forces, which can trap a carrier whatever its α.", "Here k is in the reciprocal vectors of the cell that is given.", "The remaining notes are on the crystal's structure and ground state.", "A real form can lie above another if it is made at high pressure or temperature. DFT can also misrank two forms, as r²SCAN puts rutile above anatase, and hcp Co above bcc.", "Tb is calculated as trivalent, with its 4f electrons held in the core, so their moment and levels are left out. Its PAW file is pslibrary's, regenerated with an added f projector that was set by agreement with VASP.", "r²SCAN+rVV10 puts Cu's and Ag's filled d levels too high, so such a compound's gap is typically 0.6 to 1.1 eV too narrow, and can close."], "caution": "Some of these results are doubtful; see the notes after them.", "values": {"electron_frohlich_coupling": null, "electron_polaron_binding_meV": null, "electron_polaron_mass_m_e": null, "hole_frohlich_coupling": null, "hole_polaron_binding_meV": null, "hole_polaron_mass_m_e": null, "mean_longitudinal_polar_phonon_meV": null}, "structure": {"cell": {"a": 17.476, "b": 4.049, "c": 8.521, "beta": 102.96}, "sites": [["Ag", "4i", 0.0196, 0, 0.7099], ["Ba", "4i", 0.3649, 0, 0.929], ["Tb", "4i", 0.3364, 0, 0.4178], ["S", "2a", 0, 0, 0], ["S", "2d", 0, 0.5, 0.5], ["S", "4i", 0.1736, 0, 0.368], ["S", "4i", 0.1768, 0, 0.8058]], "relaxed_in": "r²SCAN+rVV10", "starting_structure": "a calculated one from the Materials Project"}, "ground_state": {"method": "r²SCAN+rVV10", "program": "our DFT code", "energy_above_hull_meV_per_atom": 21, "magnetic_order_without_4f_moments": "none"}, "notes_on_the_results": {"notes": ["A polar vibration is so soft that the coupling depends on small errors in the forces. The lowest polar one lies at 19 cm⁻¹, and its kinetic energy is 76% Ag and 11% Tb. Adding (2.5 meV)² to the square of each vibration's energy changes the coupling by more than our limit of 8%.", "ε∞ is 6.10 and ε₀ is 15.6, and 1/ε∞ − 1/ε₀, as a mean over directions, is 0.0989. The longitudinal polar modes that screen most lie between 24 and 37 meV. Of all this, only ε∞ counts as a value.", "Electrons, at the zone-boundary point k = (1, 0, 0): the conductivity mass is 0.44, and α uses ⟨√m⟩² = 0.46. Summed over the polar modes, α is 1.51, and with a mean phonon of 29 meV the length √(ħ/2mω) is 16.7 Å. The polaron is bound by 45.2 meV, and its mass is 0.59. None of these numbers for the electrons counts as a value, since they rest on that soft vibration.", "Holes, at Γ: the conductivity mass is 0.58, and α uses ⟨√m⟩² = 0.79. Summed over the polar modes, α is 1.93, and with a mean phonon of 30 meV the length √(ħ/2mω) is 12.7 Å. The polaron is bound by 59.2 meV, and its mass is 1.0. With the band's anisotropy, the coupling is taken to add to the polaron's mass as α = 2.83 would in a round band. By direction and band, the masses run from about 0.26 to 7.1 or more, so one mass stands for them only roughly. None of these numbers for the holes counts as a value, since they rest on that soft vibration.", "The lowest vibration at Γ, at 19 cm⁻¹, is too near zero to tell whether the crystal would distort.", "With so narrow a calculated gap, ε∞ and a light band's mass can be far off, and the polarons' values with them.", "The remaining notes are on the crystal's structure and ground state.", "The crystal lies 21 meV per atom above another structure of this formula, one from OQMD in space group Cmcm."]}, "run_times": {"this_property": ["Our DFT code, r²SCAN+rVV10 finite-difference Γ-point phonons with their ground state (12 atoms, 96 k-points): 9.7 min on 16 vCPUs (AMD EPYC).", "Our DFT code, r²SCAN DFPT permittivity and Born charges with their ground state (12 atoms, 96 k-points, 1,024-point k-mesh for the field's response in a reduced basis, 1,600-point k-mesh for the sum of the electric susceptibility): 12 min on 16 vCPUs (AMD EPYC).", "Our DFT code, r²SCAN+rVV10 single point with band energies, 2 runs (12 atoms, 36 k-points, bands at 105 k-points): 12 to 13 s each on 16 vCPUs (AMD EPYC).", "Together these used 5.8 vCPU-hours."]}}